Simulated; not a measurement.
{"formula": "ScCrZn4", "space_group": "F-43m", "property": "optical response and colour of a metal", "method": {"name": "r²SCAN", "program": "dft", "known_error": "In our tests on 21 metals, its reflectance near 633 nm missed the measured one by 4 percentage points in the median, but by 19 to 28 in copper, TiN and AuAl₂, and in an earlier test by 38 in VN."}, "notes": ["The spectrum is that of independent particles, without local fields or spin–orbit coupling. The free electrons' damping isn't calculated, but taken as 0.1 eV. The transitions between bands are smeared by 0.1 eV, and their lifetimes, which would smooth peaks and dips, are left out.", "A reflectance is a flat surface's at normal incidence, and the colour is that of its mirror reflection in daylight. They and ε are means over polarisations. The film is free-standing and has that mean ε, and the sunlight is AM1.5G. The sphere is far smaller than the wavelength, and a value for a range is a mean over photon energy. The dip is the lowest clear local minimum from 390 to 750 nm, and its place is only rough.", "These are the figures of the magnetic order that is given, and can change much with that order. The plasma energy and colour can be far off if the moments are false.", "The lowest plasmon is taken as the first energy at which ε₁ rises through zero with an ε₂ under 2, or under 5 if that zero is sharp. The strongest peak of energy loss can lie far higher. Over 8 eV ε₁ often grazes zero, so the plasmon can be many eV wide, and another zero could have counted. Its energy hasn't been tested against measurement.", "The remaining notes are on the crystal's structure and ground state.", "r²SCAN puts the magnetic metals Cr, Fe and Co too low in energy beside many of their compounds, so one that has been made can seem unstable, most of all where that element is among its competing phases.", "r²SCAN can give a metal moments that are too large, or that the real one lacks, and can choose the wrong order."], "structure": {"cell": {"a": 7.155}, "sites": [["Sc", "4a", 0, 0, 0], ["Cr", "4c", 0.25, 0.25, 0.25], ["Zn", "16e", 0.6247, 0.6247, 0.6247]], "relaxed_in": "r²SCAN", "starting_structure": "a calculated one from the Alexandria database"}, "values": {"unscreened_plasma_energy_of_free_electrons_eV": 3.0, "lowest_plasmon_eV": 13.67, "interband_onset_eV": null, "reflectance_percent": {"450 nm": 50, "550 nm": 63, "633 nm": 60, "650 nm": 60}, "permittivity_at_633_nm": {"ε1": 1.3, "ε2": 31}, "dip_in_reflectance": {"wavelength_nm": 480, "reflectance_percent": 44}, "interband_ε2": {"0.5 eV": 33, "0.75 eV": 26, "1 eV": 20, "1.25 eV": 24, "1.5 eV": 32, "2 eV": 31, "3 eV": 19, "5 eV": 9.2}, "colour_CIELAB": {"L*": 82, "a*": 0, "b*": 10, "C*": 10}, "sunlight_absorbed_by_an_opaque_piece_percent": 44, "daylight_through_a_10_nm_film_percent": 19, "absorption_of_a_small_sphere_in_water_um2_per_um3": {"400 to 700 nm": 13, "700 to 1350 nm": 3.2}, "mean_interband_ε2_from_800_to_2500_nm": 26}, "ground_state": {"method": "r²SCAN", "program": "dft", "energy_above_hull_meV_per_atom": 11, "magnetic_order": "ferromagnetic"}, "notes_on_the_results": {"notes": ["The mean ε₁ first rises through zero at 0.51 eV, but with an ε₂ of 39 that is too damped to count as a plasmon. The lowest zero that is sharp, or has little loss, is the plasmon at 13.67 eV.", "Up to 8 eV, the mean ε₂ of the transitions between bands has local peaks of 37 at 1.7 eV, 20 at 2.9 eV and 12 at 5.4 eV. It is already over 1 at 0.3 eV, the lowest energy that is looked at, so no onset is given. A clear window, in which it stays under 1 just above the plasmon, is looked for only where the plasmon lies under 5 eV.", "Between 0.5 and 5 eV, a small sphere of it in water absorbs with its most prominent peak at 4.08 eV, where its cross-section for each volume is 64 μm² per μm³ and ε is −2.7 + 6.7i. The sphere's plasmon needs ε₁ near −3.5 and a small ε₂."]}, "run_times": {"this_property": ["r²SCAN single point with independent-particle optics (6 atoms, 1,024 k-points, 78 bands, k·p interpolation between the k-points, spin-polarised): 2.1 min on 4 vCPUs (Intel Xeon)."]}}